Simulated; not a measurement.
{"formula": "Ca3AuZn3", "space_group": "C2/m", "property": "plasma frequency and Fermi velocity", "method": {"name": "r²SCAN", "program": "The DFT code and BoltzTraP2 26.3.1", "known_error": "In our tests on 28 metals, its plasma frequencies missed the measured ones by 13% in the median and were mostly too high, most of all in the magnets Fe and FeSn, at 1.7 and 2.6 times the measured."}, "notes": ["BoltzTraP2 interpolated the bands from 3946 irreducible k-points. The sums over the Fermi surface are at 300 K, without spin–orbit coupling. The plasma frequency is Drude's, unscreened. All electrons are taken to have one mean free path λ, which isn't calculated. Correlations that make electrons heavier are left out."], "structure": {"cell": {"a": 10.804, "b": 4.355, "c": 15.101, "beta": 108.64}, "sites": [["Ca", "4i", 0.0365, 0, 0.3863], ["Ca", "4i", 0.1098, 0, 0.9228], ["Ca", "4i", 0.2525, 0, 0.2353], ["Au", "4i", 0.2564, 0, 0.6116], ["Zn", "4i", 0.3672, 0, 0.4626], ["Zn", "4i", 0.405, 0, 0.9229], ["Zn", "4i", 0.4543, 0, 0.7695]], "relaxed_in": "r²SCAN", "starting_structure": "a calculated one from the Alexandria database"}, "values": {"plasma_frequency_eV": 3.6, "rms_fermi_velocity_1e5_m_per_s": 4.26, "resistivity_times_mean_free_path_1e-16_ohm_m2": 17.9, "lowest_plasma_frequency_eV": 2.52, "highest_plasma_frequency_eV": 4.38, "resistivity_times_mean_free_path_along_best_axis_1e-16_ohm_m2": 12.8, "resistivity_times_mean_free_path_along_worst_axis_1e-16_ohm_m2": 33.6}, "ground_state": {"method": "r²SCAN", "program": "dft", "energy_above_hull_meV_per_atom": 51, "magnetic_order": "none"}, "notes_on_the_results": {"notes": ["The plasma frequency is 4.38 eV along b, 3.65 at 11° from the normal to the ab plane and 2.52 at 11° from a, with a root mean square of 3.60. On their own k-mesh, these sums have 0.66 states per eV and atom at the Fermi level.", "The resistivity times λ is 12.8 × 10⁻¹⁶ Ω m² along b, 16.9 at 9° from the normal to the ab plane and 33.6 at 9° from a, with a harmonic mean of 17.9."]}, "run_times": {"this_property": ["r²SCAN single point with band energies, 11 runs (14 atoms, 144 k-points): from 12 s (bands at 64 k-points) to 1.9 min (bands at 1,316 k-points) on 16 vCPUs, summing to 11 min.", "BoltzTraP2, band interpolation and Boltzmann transport, 4 runs (14 atoms, 9 bands): from 3 s (64 irreducible k-points) to 10 s (1,504 irreducible k-points) on 4 vCPUs (Intel Xeon), summing to 20 s.", "BoltzTraP2, band interpolation and Boltzmann transport (14 atoms, 9 bands, 3,946 irreducible k-points): 38 s on 32 vCPUs (AMD EPYC).", "Together these used 3.3 vCPU-hours."]}}